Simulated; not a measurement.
{"formula": "Sc3Mg2Ni2", "space_group": "Cmmm", "property": "Bader charges", "method": {"name": "r²SCAN, with Bader's analysis of the density", "program": "our DFT code", "known_error": "In our tests on over 100 crystals, our DFT code's and VASP's mean charges of an element differed by 0.01 e in the median, and by about 0.3 e at most, in perchlorates, where our DFT code's match a calculation with all the electrons."}, "notes": ["Sites are numbered by element in the order of the structure's list, and are given only where an element's atoms differ by 0.05 e or more.", "A Bader charge is not an oxidation state: in a salt it's usually smaller, and in an alloy it also counts how the atoms share the space.", "Our own script averages the atoms' charges, and gives any maximum of the density on a bond between two like atoms of a non-metal or metalloid to those atoms.", "Electrons between the atoms, as in an electride, count as an atom's unless the density has a maximum there.", "The remaining notes are on the crystal's structure and ground state.", "r²SCAN can give a metal moments that are too large, or that the real one lacks, and can choose the wrong order."], "caution": "The crystal's structure or ground state is in some doubt; see the notes after the results.", "values": {"mean_charges_e": {"Sc": 1.19, "Mg": -0.14, "Ni": -1.65}, "charges_of_unlike_sites_e": {"Sc1": 0.71, "Sc2": 1.43}, "mean_basin_volumes_Å3": {"Sc": 15.2, "Mg": 22.6, "Ni": 22.6}}, "structure": {"cell": {"a": 3.661, "b": 21.687, "c": 3.43}, "sites": [["Sc", "2a", 0, 0, 0], ["Sc", "4i", 0, 0.1801, 0], ["Mg", "4j", 0, 0.4115, 0.5], ["Ni", "4j", 0, 0.2838, 0.5]], "relaxed_in": "r²SCAN", "starting_structure": "a calculated one from the Alexandria database"}, "ground_state": {"method": "r²SCAN", "program": "our DFT code", "energy_above_hull_meV_per_atom": 44, "magnetic_order": "antiferromagnetic", "kind_of_order_is_decided_in_this_method": false}, "notes_on_the_results": {"notes": ["The remaining notes are on the crystal's structure and ground state.", "The magnetic order is undecided, since the lowest states are too close to rank with confidence."]}, "run_times": {"this_property": ["Our DFT code, r²SCAN single point with Bader charges (14 atoms, 336 k-points, spin-polarised): 65 s on 16 vCPUs (AMD EPYC)."]}}